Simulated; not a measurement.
{"guest": "Ge", "face": "CoAl(110)", "about": "Ge in place of Al, from the face inwards. That bears on whether it gathers at the face of a growing film of CoAl, or is buried in it. The face was cut from the crystal with a = 2.84 Å, with Al and Co outermost. It's the face that NiAl and RhAl have lowest in rev-vdW-DF2, and its surface energy is 5% above that of CoAl's own lowest, (210), at the middle of the film's range of chemical potentials. In r²SCAN+rVV10 a thinner clean slab has a lower magnetic state, which isn't used.", "method": "Plane-wave PAW DFT in VASP 6.6.1, with its usual datasets at 450 eV. rev-vdW-DF2 made the structures, from the proposals of the learned potential PET-MAD. RPBE, BEEF-vdW and r²SCAN+rVV10 are single points on those, with all lengths scaled to each one's own lattice. The face is an ideal one, in a small cell with no other defect, and energies are electronic unless they say otherwise. The slab is Al36Co36, 10.1 Å thick with its lowest 24 atoms held, in a cell of 0.68 nm² by 23.5 Å. Its k-mesh is 3×3 for structures and 4×4 shifted for energies, which are extrapolated from a Gaussian smearing of 0.2 eV, and have a dipole correction. The slab's runs have no spin, and each state was tested for a magnet from one start in rev-vdW-DF2. Against rev-vdW-DF2's, lengths are +1.3% in RPBE, +0.7% in BEEF-vdW, -0.7% in r²SCAN+rVV10. The guest is counted from solid Ge, and the atom that it replaces from solid Al, which needn't be in equilibrium with this compound.", "search": "One Al atom was replaced in each of 3 of its planes. At each site, PET-MAD relaxed 32 starts up to 1.5 Å off the site, and DFT the lowest one or two that stayed within 2.4 Å of it and left the other atoms on theirs. Any structure in which whole planes of the film had slid was set aside, even if lower, since these values are for the unfaulted film. The guest may be lower between the atoms, on top of the face, or where a neighbour has filled the site, none of which is sought here, and nor is any barrier.", "known_errors": ["Our check against measurements, mostly quoted ones, had only lone atoms in pure metals, with no halogen and only two on a lattice site. It added the interstitials' zero-point energies. For the deepest H's energy against the enthalpy of solution in the bulk, in 14 cases (H), rev-vdW-DF2 was off by a mean 0.11 eV (24% of their mean size), and by 21% in the changes between them, which met our mark. The first figure is 42% in RPBE, 52% in BEEF-vdW and 23% in r²SCAN+rVV10. For the face's state against the deepest, beside the enthalpy of segregation, in 15 cases (C, S, Si and H), rev-vdW-DF2 was off by a mean 0.29 eV (23% of their mean size), and by 56% in the changes between them, which missed our mark. The first figure is 25% in RPBE, 25% in BEEF-vdW and 30% in r²SCAN+rVV10. Those on a lattice site were off by 0.70 eV (50%) and 0.75 eV (79%), against measurements that we had marked beforehand as weak.", "In random samples, the differences between a case's states and tops moved by a mean 0.01 eV (1% of their mean size) and at most 0.10 eV, in 174 cases, with two more k-points each way in rev-vdW-DF2. Lone atoms' formation energies then moved by a mean 0.01 eV (1% of their mean size) and at most 0.14 eV, in 171 cases. The Bader charges' grid wasn't tested.", "Our DFT code, a second code with its own datasets, differed on the energies between states and tops by a mean 0.02 eV (1% of their mean size) and at most 0.14 eV, in 122 cases, and in r²SCAN+rVV10 by a mean 0.02 eV (1% of their mean size) and at most 0.15 eV, in 122 cases. It didn't repeat the formation energies.", "On lattice sites, a larger slab moved those differences in rev-vdW-DF2 by a mean 0.11 eV (13% of their mean size) and at most 0.53 eV, in 18 cases, and the formation energies by a mean 0.09 eV (5% of their mean size) and at most 0.59 eV, in 20 cases.", "Between the atoms, a larger slab moved those differences in rev-vdW-DF2 by a mean 0.08 eV (4% of their mean size) and at most 0.37 eV, in 9 cases, and the formation energies by a mean 0.05 eV (4% of their mean size) and at most 0.20 eV, in 9 cases.", "With three times the starts, on the same potential, 1 of 119 states and 1 of 15 tops were new or over 0.05 eV lower."], "sites": [{"site_under_the_outermost_atoms_Å": 0.0, "the_guest_lies": "in the site", "formation_energy_eV": {"rev-vdW-DF2": -0.08, "RPBE": -0.06, "BEEF-vdW": -0.05, "r²SCAN+rVV10": -0.09, "range": "0.04 eV, of values near zero", "signs": "agree"}, "energy_over_that_at_4.1_Å_eV": {"rev-vdW-DF2": -0.9, "RPBE": -0.94, "BEEF-vdW": -0.97, "r²SCAN+rVV10": -1.02, "range": "0.12 eV, 13% of their mean size", "signs": "agree"}, "in_rev-vdW-DF2": {"move_off_the_site_Å": 0.09, "height_over_the_clean_face's_outermost_atoms_Å": 0.09, "nearest_neighbours_Å": {"Co": [2.42, 2.42, 2.43, 2.43, 2.63, 2.63], "Al": [2.85, 2.85]}, "bader_charge_e": -0.11, "largest_move_of_a_film_atom_Å": 0.06, "it_and_its_neighbours_Å": "Ge 0.00 0.00 0.09; Co 2.32 -0.64 -0.20; Co -2.32 0.64 -0.20; Co 1.41 1.96 -0.20; Co -1.41 -1.96 -0.20; Co -0.47 1.32 -2.14; Co 0.47 -1.32 -2.14; Al -0.95 2.69 -0.01; Al 0.95 -2.69 -0.01"}}, {"site_under_the_outermost_atoms_Å": 2.1, "the_guest_lies": "in the site", "formation_energy_eV": {"rev-vdW-DF2": 0.57, "RPBE": 0.66, "BEEF-vdW": 0.7, "r²SCAN+rVV10": 0.66, "range": "0.13 eV, 20% of their mean size", "signs": "agree"}, "energy_over_that_at_4.1_Å_eV": {"rev-vdW-DF2": -0.25, "RPBE": -0.22, "BEEF-vdW": -0.22, "r²SCAN+rVV10": -0.27, "range": "0.05 eV, 21% of their mean size", "signs": "agree"}, "in_rev-vdW-DF2": {"move_off_the_site_Å": 0.0, "height_over_the_clean_face's_outermost_atoms_Å": -2.12, "nearest_neighbours_Å": {"Co": [2.34, 2.34, 2.43, 2.43, 2.43, 2.43, 2.44, 2.44]}, "bader_charge_e": 0.01, "largest_move_of_a_film_atom_Å": 0.08, "it_and_its_neighbours_Å": "Ge 0.00 0.00 -2.12; Co -0.46 1.31 -0.24; Co 0.46 -1.31 -0.24; Co -2.34 0.66 -2.15; Co 2.34 -0.66 -2.15; Co -1.41 -1.99 -2.14; Co 1.41 1.99 -2.14; Co 0.47 -1.32 -4.12; Co -0.47 1.32 -4.12"}}, {"site_under_the_outermost_atoms_Å": 4.1, "the_guest_lies": "in the site", "formation_energy_eV": {"rev-vdW-DF2": 0.82, "RPBE": 0.88, "BEEF-vdW": 0.92, "r²SCAN+rVV10": 0.93, "range": "0.11 eV, 12% of their mean size", "signs": "agree"}, "in_rev-vdW-DF2": {"move_off_the_site_Å": 0.0, "height_over_the_clean_face's_outermost_atoms_Å": -4.12, "nearest_neighbours_Å": {"Co": [2.4, 2.4, 2.43, 2.43, 2.43, 2.43, 2.44, 2.44], "Al": [2.87, 2.87, 2.87, 2.88, 2.88, 2.88]}, "bader_charge_e": -0.03, "largest_move_of_a_film_atom_Å": 0.04, "it_and_its_neighbours_Å": "Ge 0.00 0.00 -4.12; Co -0.47 1.32 -2.17; Co 0.47 -1.32 -2.17; Co 1.41 1.99 -4.14; Co -1.41 -1.99 -4.14; Co -2.34 0.66 -4.14; Co 2.34 -0.66 -4.14; Co 0.47 -1.32 -6.11; Co -0.47 1.32 -6.11; Al -0.96 2.70 -4.12; Al 0.96 -2.70 -4.12; Al 1.92 0.68 -2.09; Al -1.92 -0.68 -2.09; Al -1.91 -0.68 -6.16; Al 1.91 0.68 -6.16"}}], "run_times": ["rev-vdW-DF2 single points on a crystal at several volumes in VASP, 3 runs (1 to 2 atoms): 338 to 756 s each on 16 vCPUs (AMD EPYC).", "RPBE single points on a crystal at several volumes in VASP, 3 runs (1 to 2 atoms): 19 to 40 s each on 16 vCPUs (AMD EPYC).", "BEEF-vdW single points on a crystal at several volumes in VASP, 3 runs (1 to 2 atoms): 347 to 414 s each on 16 vCPUs (AMD EPYC).", "r²SCAN+rVV10 single points on a crystal at several volumes in VASP, 3 runs (1 to 2 atoms): 83 to 207 s each on 16 vCPUs (AMD EPYC).", "a search with the learned potential PET-MAD, 4 runs (72 atoms): 56 to 81 s each on 16 vCPUs (AMD EPYC).", "rev-vdW-DF2 relaxation of a slab in VASP, with the learned potential PET-MAD choosing the steps, 5 runs (72 atoms): 463 to 778 s each on 16 vCPUs (AMD EPYC).", "rev-vdW-DF2 single point on a slab in VASP, with Bader's charges by critic2, 4 runs (72 atoms): 424 to 681 s each on 16 vCPUs (AMD EPYC, Intel Xeon).", "RPBE, BEEF-vdW and r²SCAN+rVV10 single points on a slab in VASP, 4 runs (72 atoms): 2,847 to 3,677 s each on 16 vCPUs (AMD EPYC, Intel Xeon).", "rev-vdW-DF2 test for spin in VASP, 4 runs (72 atoms): 4,205 to 11,104 s each on 16 vCPUs (AMD EPYC, Intel Xeon)."]}